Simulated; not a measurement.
{"formula": "CsPu3F9", "space_group": "Amm2", "property": "band gap", "method": {"name": "HSE06, without phonons or spin–orbit coupling", "program": "dft", "known_error": "We have no test on such magnets, and in our tests on four magnetic dioxides of actinides HSE06 missed the measured gap by 0.3 eV on average."}, "notes": ["The least direct gap is taken within one spin.", "HSE06's band edges were sought on its k-mesh, at points where the ground state's bands lie at or near their edges, and where its own levels pointed to a narrower gap. So a place that symmetry doesn't fix is usually taken from those bands, and is only rough.", "Spin–orbit coupling, which is left out, splits a partly filled f shell, and may change this gap markedly.", "Coordinates of k are in the reciprocal axes of the conventional cell.", "The remaining notes are on the crystal's structure and ground state.", "A partly filled 5f shell has several states in r²SCAN, and a calculation can end in one that is up to 0.1 eV per atom above the lowest, with another gap and another ranking of the magnetic orders. An order of the 5f electrons can distort a crystal far more here than it really does: in our tests it strained a cubic one by 3.5%.", "r²SCAN puts the filled 5f levels of plutonium too high and the empty ones too low, so the real gap may be much wider than r²SCAN's, as it was by 1.5 to 2 eV in our tests of three dioxides.", "r²SCAN can choose the wrong magnetic order, or give one to a crystal that really has none."], "caution": "The crystal's structure or ground state is in some doubt; see the notes after the results.", "structure": {"cell": {"a": 4.575, "b": 8.543, "c": 14.791}, "sites": [["Cs", "2a", 0, 0, 0], ["Pu", "2b", 0.5, 0, 0.4641], ["Pu", "4e", 0.5, 0.2338, 0.6977], ["F", "2a", 0, 0, 0.4637], ["F", "2b", 0.5, 0, 0.1562], ["F", "2b", 0.5, 0, 0.7772], ["F", "4d", 0, 0.244, 0.1858], ["F", "4e", 0.5, 0.1777, 0.3451], ["F", "4e", 0.5, 0.244, 0.5377]], "relaxed_in": "r²SCAN", "starting_structure": "a calculated one from the Alexandria database"}, "values": {"band_gap_eV": 1.16, "gap_type": "between opposite spins", "valence_top_at": "zone-boundary point k = (0.5, 0, 1)", "conduction_bottom_at": "Γ", "least_direct_gap_eV": 1.7, "least_direct_gap_at": "near k = (0.49, 0.65, 0)", "band_gap_with_spin_orbit_eV": null}, "ground_state": {"method": "r²SCAN", "program": "dft", "energy_above_hull_meV_per_atom": 118, "band_gap_eV": 0.61, "band_gap_with_spin_orbit_eV": 0.66, "magnetic_order": "ferromagnetic", "kind_of_order_is_decided_in_this_method": false}, "notes_on_the_results": {"notes": ["The valence top is in the majority spin, and the conduction bottom in the other.", "HSE06 with spin–orbit coupling isn't set up here for magnets. The change that the coupling makes in r²SCAN would leave a gap of 1.21 eV, but what it does to this partly filled shell there needn't hold in HSE06.", "The remaining notes are on the crystal's structure and ground state.", "The crystal's relaxation began in space group P6/mmm with 13 atoms in the primitive cell, and didn't keep that symmetry.", "The ground state's moments on plutonium are the spins alone, without the orbital moments that spin–orbit coupling brings. The real moments on plutonium, and their order, may be quite different, or they may vanish.", "The magnetic order is undecided, since the lowest states are too close to rank with confidence.", "The gap depends on the order: in r²SCAN and on the same k-points, another state, with opposed spins and no net moment, has a gap that is 0.15 eV wider."]}, "run_times": {"this_property": ["HSE06 single point with band energies, 2 runs (13 atoms, 45 k-points, bands at 9 k-points, spin-polarised): 7.6 to 12 min each on 16 vCPUs (Intel Xeon).", "PBEsol+U single point, 2 runs (13 atoms, 12 k-points, spin-polarised): 12 to 20 s each on 4 vCPUs (AMD EPYC).", "PBEsol+U search for the lowest filling of the orbitals (13 atoms, 12 k-points, spin-polarised, light settings): 38 s on 4 vCPUs (AMD EPYC).", "Together these used 5.2 vCPU-hours."]}}